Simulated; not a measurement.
{"formula": "Ta2Co3Au2", "space_group": "R-3m", "property": "magnetic moments under pressure", "method": {"name": "r²SCAN, from cells of slightly less and more volume with the shape and atoms relaxed, at 0 K", "program": "dft", "known_error": "In our tests of r²SCAN on three strongly magnetic metals, the net moment's fall with pressure was within 12% of the measured one in two of them, but three times too small in YFe₂, and in 29 crystals whose d ln m/d ln V was 1 or more, another meta-GGA found no magnetic order in half, and typically differed by a factor of two in the rest."}, "notes": ["The values leave out spin–orbit coupling.", "The remaining notes are on the crystal's structure and ground state.", "r²SCAN puts the magnetic metals Cr, Fe and Co too low in energy beside many of their compounds, so one that has been made can seem unstable, most of all where that element is among its competing phases.", "r²SCAN can give a metal moments that are too large, or that the real one lacks, and can choose the wrong order."], "caution": "The crystal's structure or ground state is in some doubt; see the notes after the results.", "structure": {"cell": {"a": 4.274, "c": 19.97}, "sites": [["Ta", "6c", 0, 0, 0.3844], ["Co", "3a", 0, 0, 0], ["Co", "6c", 0, 0, 0.2618], ["Au", "6c", 0, 0, 0.1303]], "relaxed_in": "r²SCAN", "starting_structure": "a calculated one from the Alexandria database"}, "values": {"log_moment_slope_with_log_volume": 2.58, "hydrostatic_bulk_modulus_GPa": 174}, "ground_state": {"method": "r²SCAN", "program": "dft", "energy_above_hull_meV_per_atom": 63, "magnetic_order": "ferrimagnetic", "kind_of_order_is_decided_in_this_method": false}, "notes_on_the_results": {"notes": ["With 2% less and more volume (steps of 0.02 in ln V), and the shape and atoms relaxed, in the same magnetic order, the pressure changes by +3.65 and −3.29 GPa, which is a bulk modulus of 174 GPa. Each 1% of volume changes a by 0.30% and c by 0.41%.", "The integral of the spin density's size, which is 0.61 μB per atom, changes by −5.38% when squeezed and by +4.94% when stretched, so d ln m/d ln V is 2.58. The net moment changes by −0.002 and +0.006 μB per formula unit.", "The remaining notes are on the crystal's structure and ground state.", "The magnetic order is undecided, since most of the net moment is that of Co spins, alone or in chains or layers, on which the other spins' couplings largely cancel, and no order was obtained that differs only in that these alternate.", "In its magnetic order, a distortion shifts atoms by up to 0.02 Å, which is averaged out in the structure that is given."]}, "run_times": {"this_property": ["r²SCAN relaxation in a fixed cell, 5 runs (7 atoms, 864 k-points, spin-polarised): from 15 s (2 steps) to 28 s (5 steps) on 16 vCPUs (AMD EPYC), summing to 1.9 min."]}}